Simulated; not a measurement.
{"formula": "Na3Ho2ScTe6", "space_group": "C2/m", "property": "effective masses", "method": {"name": "r²SCAN+rVV10 without spin–orbit coupling or phonons, as the bare bands' conductivity masses, averaged over each edge's carriers at 300 K", "program": "Our DFT code and BoltzTraP2 26.3.1", "known_error": "We have no test with 4f electrons in the core, and in our tests against HSE06 with spin–orbit coupling, r²SCAN's mean masses were 8% off for the electrons of 12 semiconductors and 13% off for the holes of nine, which were mostly too light."}, "notes": ["A carrier's mass is the harmonic mean over directions.", "The distance to the next band is the least at one k-point, among the states within 0.1 eV of the edge.", "Spin–orbit coupling on its heavy atoms can change the masses markedly.", "Real 4f levels, which are left out, can lie within the gap, and then take the place of a band edge.", "Coordinates of k are in the reciprocal axes of the conventional cell.", "The remaining notes are on the crystal's structure and ground state.", "Ho is calculated as trivalent, with its 4f electrons held in the core, so their moment and levels are left out. Its PAW file is pslibrary's, regenerated with an added f projector that was set by agreement with VASP.", "The gap in r²SCAN+rVV10 is typically 20 to 30% too narrow, by our tests.", "With spin–orbit coupling a gap in r²SCAN+rVV10 is usually too narrow, so it needn't be nearer the real one than the gap without.", "The ground state's values with spin–orbit coupling are our DFT code's without it, plus the changes that VASP finds in r²SCAN, since our DFT code can't add it with our PAW files that hold 4f electrons in the core."], "caution": "The crystal's structure or ground state is in some doubt; see the notes after the results.", "structure": {"cell": {"a": 7.481, "b": 12.959, "c": 7.823, "beta": 108.6}, "sites": [["Na", "2a", 0, 0, 0], ["Na", "4g", 0, 0.3299, 0], ["Ho", "4h", 0, 0.1662, 0.5], ["Sc", "2d", 0, 0.5, 0.5], ["Te", "4i", 0.2536, 0, 0.7306], ["Te", "8j", 0.2384, 0.3381, 0.7304]], "relaxed_in": "r²SCAN+rVV10", "starting_structure": "a calculated one from the Alexandria database"}, "values": {"electron_mass_mₑ": 0.55, "electron_masses_by_direction_mₑ": {"along b": 0.46, "at 4° from a": 0.49, "at 4° from the normal to the ab plane": 0.82}, "electron_density_of_states_mass_mₑ": 1.4, "effective_density_of_conduction_states_at_300_K_per_cm3": 4.1e+19, "conduction_bottom_at": "zone-boundary point k = (0, 1, 0)", "distance_to_the_next_conduction_band_eV": 0.2, "hole_mass_mₑ": 0.48, "hole_masses_by_direction_mₑ": {"along a": 0.34, "along b": 0.34, "normal to the ab plane": 2.6}, "hole_density_of_states_mass_mₑ": 0.99, "effective_density_of_valence_states_at_300_K_per_cm3": 2.5e+19, "valence_top_at": "Γ", "distance_to_the_next_valence_band_eV": 0.0}, "ground_state": {"method": "r²SCAN+rVV10", "program": "our DFT code", "energy_above_hull_meV_per_atom": 4, "magnetic_order_without_4f_moments": "none"}, "notes_on_the_results": {"notes": ["Two bands meet at the valence top, to within 5 meV.", "The remaining notes are on the crystal's structure and ground state.", "The ground state's band edges weren't searched for again with spin–orbit coupling, so its gap with that may be too wide."]}, "run_times": {"this_property": ["Our DFT code, r²SCAN+rVV10 single point with band energies, 6 runs (12 atoms, 3×3×3 k-mesh): from 10 s (bands at 53 k-points) to 26 s (bands at 320 k-points) on 16 vCPUs (Intel Xeon), summing to 1.8 min.", "BoltzTraP2, band interpolation and Boltzmann transport (12 atoms, 6 bands, 763 irreducible k-points): 42 s on 4 vCPUs (AMD EPYC).", "Together these used 32 vCPU-minutes."]}}